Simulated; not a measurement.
{"property": "binding energies and charge levels of a defect pair", "host": "β-Ga₂O₃", "formula": "Ga2O3", "space_group": "C2/m", "defect": "an interstitial O next to an interstitial O", "symbol": "O_i–O_i", "method": "The defects' values and the gaps are calculated by DFT, and not measured. The main ones are the hybrid HSE06's, with PBE0's and r²SCAN's beside them where those were obtained. The program is the DFT code, a plane-wave PAW code, at 420 eV, with one mean-value k-point in each supercell. In every functional the cell is held at r²SCAN's lattice, and the host's sites and the distances between them are r²SCAN's. At each charge r²SCAN relaxed many starts in the small cell (sites, bonds made or broken, spins and random moves), and the best of those in the main cell. HSE06 then relaxed the best few at the charges that might be stable, with further starts where a carrier might settle on one atom. PBE0, whose gap is wider, relaxed HSE06's lowest states again. Charged cells have Kumagai and Oba's correction (Phys. Rev. B 89, 195205), by our own code, with the static permittivity. Band edges are the perfect crystal's in the same functional, a hybrid's from a coarse mesh plus r²SCAN's change to a fine one, and they aren't shifted to the measured gap. As a check of the size, r²SCAN's lowest structures were relaxed again in the large cell. There is no spin–orbit coupling, dispersion term or vibrational energy. Each run's spin is collinear and fixed. Open shells with no net spin were tried only on dangling bonds in a covalent crystal, or where some moments had turned over by themselves. Holes on separate anions were mostly tried only with parallel spins, so their net spin is undecided.", "known_error": "Against 60 measured levels of pairs, most of them in Si and none a deep one in an oxide, this method's HSE06 missed by 0.09 eV on average and by at most 0.42, so close levels or spins may be in the wrong order, and 14 of the 60 came out metastable or at or beyond a band's edge. Against 18 measured binding energies HSE06 missed by 0.21 eV on average and by at most 0.74, nearly always binding too strongly. Other functionals' values weren't checked against measurements. Levels in wide-gap oxides and nitrides are probably less sure, since they move with the share of exact exchange. The large cell moved about 95% of r²SCAN's levels and bindings by 0.09 eV or less, though it tends to move a layered host's further. Searching 61 defects again, with three times the random moves, found a lower state in HSE06 for 5 of them, by 0.2 to 0.5 eV, and at 7 of 183 stable charges.", "definitions": "The two parts are nearest neighbours of their kinds of site, and an interstitial lies beside its partner or on an atom beside it. A binding energy is the separate parts' energy less the pair's, so it's positive where they attract. At a fixed charge the parts share it in the cheapest way that their counted states allow, which may leave a hole (h⁺) or an electron (e⁻) to the crystal. At a given Fermi level each has its own stable charge, and electrons come and go at that level. A neutral defect is the lowest of its neutral state and its charged ones with their carriers given to the crystal, at the band's edge or self-trapped. Each charge has the lowest sites, shape and spin that were found for it, so a level may join states on unlike sites. Levels are thermodynamic. Stable charges, structures and unlabelled values are HSE06's. A level at or just beyond an edge is of a localised state, and may lie inside the real gap, above all where HSE06's is too narrow. Another functional's values are for the same charges, from its own valence band, and may lie outside its own gap. They're left out where no such state was obtained in it, or its lowest isn't counted. A state isn't counted if a carrier has over 30% of its weight spread on the far half of the atoms, so shallow, hydrogen-like levels are missing, and such a donor or acceptor shows as charged across the gap. Nor is one in which the host breaks down at an extreme charge, by joining its anions with more holes than the parts bring or by further atoms leaving their sites, though most that have a milder charge's shape do count, as do most pairs with v_O at +2. Such states weren't searched in full. A state's energy is its cell's less the perfect cell's, with its electrons exchanged at the valence band's top and no reservoir for its atoms. Its nearest atoms are in Å from its middle. An atom's moment is the spin in its share of the cell, which can be a neighbour's dangling bond's. A small v is a vacancy.", "notes_with_values_in_HSE06_unless_they_name_another_method": ["Some of these results are doubtful; see the notes after them."], "band_gap_eV": {"HSE06": 4.18, "PBE0": 4.9, "r2SCAN": 3.03}, "binding_energies": {"at_fixed_charge": [{"reaction": "O_i(+1) + O_i(+1) → O_i–O_i(+2)", "binding_eV": {"HSE06": 0.01, "PBE0": 0.02, "r2SCAN": -0.14, "r2SCAN_in_the_large_cell": -0.12}}, {"reaction": "O_i(0) + O_i(0) → O_i–O_i(0)", "binding_eV": {"HSE06": 0.25, "PBE0": 0.25, "r2SCAN": 0.26, "r2SCAN_in_the_large_cell": 0.33}}, {"reaction": "O_i(-2) + O_i(0) → O_i–O_i(-2)", "binding_eV": {"HSE06": 1.05, "PBE0": 1.06, "r2SCAN": 1.09, "r2SCAN_in_the_large_cell": 1.11}}, {"reaction": "O_i(-2) + O_i(-2) → O_i–O_i(-4)", "binding_eV": {"HSE06": -0.11, "PBE0": -0.1, "r2SCAN": -0.07, "r2SCAN_in_the_large_cell": 0.0}}], "by_fermi_level_in_HSE06": [{"fermi_level": "the host's own trapped hole's", "reaction": "O_i(+1) + O_i(+1) → O_i–O_i(+2)", "doubt": "Undecided, since in HSE06 it would move by -0.7 eV with the rearranged states that aren't counted.", "binding_eV": {"HSE06": 0.01}}, {"fermi_level": "mid-gap", "reaction": "O_i(0) + O_i(0) → O_i–O_i(0)", "binding_eV": {"HSE06": 0.25}}, {"fermi_level": "the conduction band's bottom", "reaction": "O_i(-2) + O_i(-2) → O_i–O_i(-4)", "binding_eV": {"HSE06": -0.11}}], "between_neutral_defects_in_HSE06": {"binding_eV": {"HSE06": 0.25}, "with_their_carriers_in_the_crystal": []}}, "stable_charges_in_HSE06": [2, 0, -2, -4], "charge_transition_levels": [{"transition": "(+2/0)", "above_valence_band_eV": {"HSE06": 1.33, "PBE0": 1.72, "r2SCAN": 0.44, "r2SCAN_in_the_large_cell": 0.42}, "below_conduction_band_in_HSE06_eV": 2.85}, {"transition": "(0/-2)", "above_valence_band_eV": {"HSE06": 2.89, "PBE0": 3.28, "r2SCAN": 1.93, "r2SCAN_in_the_large_cell": 1.95}, "below_conduction_band_in_HSE06_eV": 1.29}, {"transition": "(-2/-4)", "above_valence_band_eV": {"HSE06": 3.87, "PBE0": 4.27, "r2SCAN": 2.92, "r2SCAN_in_the_large_cell": 2.9}, "below_conduction_band_in_HSE06_eV": 0.31}], "levels_of_metastable_charges_between": [{"transition": "(+2/+1)", "above_valence_band_eV": {"HSE06": 1.34, "PBE0": 1.73, "r2SCAN": 0.21, "r2SCAN_in_the_large_cell": 0.2}, "below_conduction_band_in_HSE06_eV": 2.84}, {"transition": "(+1/0)", "above_valence_band_eV": {"HSE06": 1.33, "PBE0": 1.72, "r2SCAN": 0.66, "r2SCAN_in_the_large_cell": 0.65}, "below_conduction_band_in_HSE06_eV": 2.85}, {"transition": "(0/-1)", "above_valence_band_eV": {"HSE06": 3.23, "r2SCAN": 2.16}, "below_conduction_band_in_HSE06_eV": 0.95}, {"transition": "(-1/-2)", "above_valence_band_eV": {"HSE06": 2.55, "r2SCAN": 1.69}, "below_conduction_band_in_HSE06_eV": 1.63}, {"transition": "(-3/-4)", "above_valence_band_eV": {"HSE06": 3.39, "r2SCAN": 2.6}, "below_conduction_band_in_HSE06_eV": 0.79}], "parts_alone": {"O_i": {"stable_charges_in_HSE06": [1, 0, -2], "charge_transition_levels": [{"transition": "(+1/0)", "above_valence_band_eV": {"HSE06": 1.45, "PBE0": 1.84, "r2SCAN": 0.64, "r2SCAN_in_the_large_cell": 0.65}, "below_conduction_band_in_HSE06_eV": 2.73}, {"transition": "(0/-2)", "above_valence_band_eV": {"HSE06": 3.29, "PBE0": 3.69, "r2SCAN": 2.34, "r2SCAN_in_the_large_cell": 2.34}, "below_conduction_band_in_HSE06_eV": 0.89}], "levels_of_metastable_charges_between": [{"transition": "(0/-1)", "above_valence_band_eV": {"HSE06": 3.55, "PBE0": 3.94, "r2SCAN": 2.43, "r2SCAN_in_the_large_cell": 2.43}, "below_conduction_band_in_HSE06_eV": 0.64}, {"transition": "(-1/-2)", "above_valence_band_eV": {"HSE06": 3.04, "PBE0": 3.43, "r2SCAN": 2.25, "r2SCAN_in_the_large_cell": 2.26}, "below_conduction_band_in_HSE06_eV": 1.15}]}}, "states": [{"method": "HSE06", "charge": 2, "stable_for_fermi_levels_eV": [0.0, 1.33], "net_spin_μB": 0, "structure": "One O lies between the sites, with 2 O at 1.39 Å. One O lies 0.90 Å from a 3-fold site of O, with 2 O at 1.39 Å and 1 Ga at 2.16 Å. Those two atoms are 1.39 Å apart. Of the host's other atoms, these have drawn apart: O–Ga from 1.94 to 2.90 Å.", "energy_eV": {"HSE06": -1127.502}, "of_which_Kumagai_Oba_correction_eV": 0.816, "nearest_atoms": ["O 0.17 -0.39 -0.55", "O -0.17 0.39 0.55", "O 0.98 -1.42 -0.08", "O -1.56 0.45 0.60", "Ga 1.34 0.81 -1.90", "O -0.67 0.69 -2.47", "Ga 1.36 2.12 1.22", "O 1.01 2.20 -0.60", "Ga 1.52 -1.00 1.74", "O -0.02 -0.98 2.72", "O -0.01 2.08 2.54", "Ga -2.14 0.59 -1.39"], "next_state_found": {"method": "HSE06", "higher_by_eV": {"HSE06": 0.12}, "net_spin_μB": 0, "structure": "One O lies between the sites, with 2 O at 1.38 to 1.43 Å. One O lies between the sites, with 2 O at 1.38 to 1.43 Å. Those two atoms are 1.43 Å apart."}}, {"method": "HSE06", "charge": 1, "stable_for_fermi_levels_eV": null, "net_spin_μB": 1, "structure": "One O lies 0.84 Å from a 3-fold site of O, with 1 O at 1.30 Å and 1 Ga at 2.02 Å. One O lies 0.92 Å from a 3-fold site of O, with 1 O at 1.42 Å and 1 Ga at 1.86 Å. Those two atoms are 2.53 Å apart. Of the host's other atoms, these have drawn apart: Ga–O from 1.94 to 2.86 Å. Its largest moments, in μB, are 0.53 on O and 0.40 on O.", "energy_eV": {"HSE06": -1126.163}, "of_which_Kumagai_Oba_correction_eV": 0.239}, {"method": "HSE06", "charge": 0, "stable_for_fermi_levels_eV": [1.33, 2.89], "net_spin_μB": 0, "structure": "One O lies 0.92 Å from a 3-fold site of O, with 1 O at 1.43 Å and 1 Ga at 1.87 Å. One O lies 0.92 Å from a 3-fold site of O, with 1 O at 1.43 Å and 1 Ga at 1.87 Å. Those two atoms are 2.91 Å apart.", "energy_eV": {"HSE06": -1124.832}, "of_which_Kumagai_Oba_correction_eV": 0, "nearest_atoms": ["O 0.00 1.46 0.00", "O 0.00 -1.46 0.00", "O -1.17 1.48 0.81", "O -1.17 -1.53 0.81", "Ga -1.15 -1.51 -1.47", "Ga -1.15 1.50 -1.48", "O 1.78 3.04 -0.82", "O 1.77 -3.09 -0.81", "O 1.90 -0.02 -0.89", "Ga 1.91 -0.03 0.95"], "next_state_found": {"method": "HSE06", "higher_by_eV": {"HSE06": 0.14}, "net_spin_μB": 0, "structure": "One O lies 0.90 Å from a 3-fold site of O, with 1 O at 1.41 Å and 1 Ga at 1.91 Å. One O lies 0.96 Å from a 3-fold site of O, with 1 O at 1.43 Å and 1 Ga at 1.87 Å. Those two atoms are 2.61 Å apart. Of the host's other atoms, these have drawn apart: O–Ga from 1.94 to 2.73 Å."}}, {"method": "HSE06", "charge": -1, "stable_for_fermi_levels_eV": null, "net_spin_μB": 1, "structure": "One O lies between the sites, with 1 O at 1.29 Å and 1 Ga at 1.97 Å. One O lies between the sites, with 1 O at 1.29 Å and 1 Ga at 1.96 Å. Those two atoms are 1.29 Å apart. Its largest moments, in μB, are 0.45 on O and 0.45 on O.", "energy_eV": {"HSE06": -1121.598}, "of_which_Kumagai_Oba_correction_eV": 0.012}, {"method": "HSE06", "charge": -2, "stable_for_fermi_levels_eV": [2.89, 3.87], "net_spin_μB": 0, "structure": "One O lies between the sites, with 1 O at 1.39 Å and 2 Ga at 1.88 to 2.09 Å. One O lies between the sites, with 1 O at 1.39 Å and 2 Ga at 1.88 to 2.09 Å. Those two atoms are 1.39 Å apart. Of the host's other atoms, these have drawn together: O–Ga from 3.30 to 2.16 Å and O–Ga from 3.30 to 2.16 Å.", "energy_eV": {"HSE06": -1119.047}, "of_which_Kumagai_Oba_correction_eV": 0.311, "nearest_atoms": ["O -0.13 -0.06 -0.68", "O 0.13 0.06 0.68", "Ga -1.72 0.78 -1.22", "Ga 1.72 -0.78 1.22", "Ga 1.51 0.70 -1.74", "Ga -1.51 -0.70 1.74", "O 0.43 -0.84 2.72", "O -0.43 0.84 -2.72", "O 2.07 -0.91 -0.65", "O -2.07 0.90 0.65", "Ga 1.61 2.22 1.14", "Ga -1.61 -2.22 -1.14", "O 1.22 2.28 -0.65", "O -1.22 -2.28 0.65"], "next_state_found": {"method": "HSE06", "higher_by_eV": {"HSE06": 0.28}, "net_spin_μB": 0, "structure": "One O lies between the sites, with 1 O at 1.46 Å and 2 Ga at 2.04 to 2.10 Å. One O lies between the sites, with 1 O at 1.46 Å and 2 Ga at 2.03 to 2.11 Å. Those two atoms are 1.46 Å apart. Of the host's other atoms, these have drawn together: O–Ga from 3.30 to 2.17 Å and Ga–O from 3.30 to 2.17 Å."}}, {"method": "HSE06", "charge": -3, "stable_for_fermi_levels_eV": null, "net_spin_μB": 1, "structure": "One O lies between the sites, with 3 Ga at 2.01 to 2.21 Å and 3 O at 2.05 to 2.51 Å. One O lies between the sites, with 4 Ga at 1.96 to 2.21 Å and 3 O at 2.38 to 2.48 Å. Those two atoms are 2.82 Å apart. Of the host's other atoms, these have drawn together: O–Ga from 3.30 to 2.11 Å. Its largest moments, in μB, are 0.67 on O and 0.28 on O.", "energy_eV": {"HSE06": -1114.698}, "of_which_Kumagai_Oba_correction_eV": 0.894}, {"method": "HSE06", "charge": -4, "stable_for_fermi_levels_eV": [3.87, 4.18], "net_spin_μB": 0, "structure": "One O lies between the sites, with 3 Ga at 1.93 to 2.02 Å and 2 O at 2.41 Å. One O lies between the sites, with 4 Ga at 1.94 to 2.25 Å and 3 O at 2.37 to 2.48 Å. Those two atoms are 2.84 Å apart. Of the host's other atoms, these have drawn together: O–Ga from 3.30 to 2.14 Å and O–Ga from 3.30 to 2.03 Å.", "energy_eV": {"HSE06": -1111.304}, "of_which_Kumagai_Oba_correction_eV": 1.704, "nearest_atoms": ["O 0.04 -1.42 -0.09", "O -0.04 1.42 0.09", "Ga 1.61 -1.48 1.02", "Ga -1.06 0.02 -0.78", "Ga 1.65 1.52 1.04", "Ga -1.20 -2.80 -0.88", "Ga -1.27 1.66 1.69", "Ga -1.27 2.98 -0.97", "O -1.17 3.37 0.81", "O 2.36 -1.47 -0.74", "O -1.27 -3.17 0.93", "O 2.25 1.56 -0.74", "O -1.85 -0.02 0.98", "Ga -1.42 -1.58 2.00", "O 0.47 1.58 2.63", "O -2.30 -1.40 -1.35", "O -2.32 1.52 -1.32"], "next_state_found": {"method": "HSE06", "higher_by_eV": {"HSE06": 0.14}, "net_spin_μB": 0, "structure": "One O lies between the sites, with 4 Ga at 1.85 to 2.13 Å and 2 O at 2.34 to 2.42 Å. One O lies between the sites, with 4 Ga at 1.85 to 2.13 Å and 2 O at 2.34 to 2.42 Å. One O lies between the sites, with 3 Ga at 1.93 to 1.95 Å and 3 O at 2.34 to 2.47 Å. One O lies between the sites, with 3 Ga at 1.93 to 1.95 Å and 3 O at 2.34 to 2.47 Å. A 3-fold site of O is empty, 1.08 Å from the O, 4.04 Å from the O and 1.31 Å from the O. A 3-fold site of O is empty, 4.04 Å from the O, 1.08 Å from the O and 6.15 Å from the O. The two empty sites are 4.96 Å apart."}}], "search": {"charges_tried": [-6, -5, -4, -3, -2, -1, 0, 1, 2], "r2SCAN_relaxations_in_the_small_cell": 593, "r2SCAN_relaxations_in_the_main_cell": 62, "HSE06_relaxations": 49}, "host_crystal": {"lattice": "relaxed in r²SCAN", "primitive_cell_Å": ["0.0000 3.0389 0.0000", "-1.3883 0.0000 5.6397", "6.1273 -1.5195 0.0024"], "atoms_Å": ["Ga 0.7000 0.0000 1.6630", "Ga 4.0390 1.5195 3.9792", "Ga 3.9246 0.0000 1.0480", "Ga 0.8144 1.5195 4.5941", "O 1.1667 0.0000 3.4363", "O 3.5723 1.5195 2.2059", "O 2.0360 0.0000 0.3591", "O 2.7030 1.5195 5.2830", "O 5.0319 0.0000 4.2674", "O -0.2929 1.5195 1.3748"], "static_permittivity_in_r2SCAN_xx_yy_zz": [10.2, 10.4, 12.2], "supercells": {"small": {"atoms": 80, "nearest_image_Å": 9.5}, "main": {"atoms": 170, "nearest_image_Å": 12.6, "matrix": [[-2, -2, -1], [-4, 1, 0], [1, -1, -2]], "k_point": [0.23, -0.188, -0.083]}, "large": {"atoms": 340, "nearest_image_Å": 16.3}}}, "notes_on_the_results": {"notes_with_values_in_HSE06_unless_they_name_another_method": ["O_i–O_i(-4) fits a point charge poorly, so its correction may be off by 0.2 eV, by a rough estimate.", "O_i(+2) has a state in which atoms of the host have joined or left their sites to take the further holes, which isn't counted. It would lie under the less positive charges for a Fermi level below 0.57 eV.", "In HSE06 the host traps a hole by itself, 0.24 eV from the band's edge, so a further one that a defect holds no more than 0.05 eV deeper isn't counted."]}, "run_times": ["search of many r²SCAN relaxations, four at a time, in the small cell, 12 runs (81 to 82 atoms): 670 to 3,552 s each on 16 vCPUs (AMD EPYC).", "r²SCAN relaxation, in the main cell, 63 runs: 52 to 613 s each on 8 vCPUs (AMD EPYC, Intel Xeon).", "HSE06 band edges, in the primitive cell (10 atoms): 16 s on 32 vCPUs (AMD EPYC).", "r²SCAN band edges, in the primitive cell, 2 runs (10 atoms): 4 to 44 s each on 32 vCPUs (AMD EPYC).", "HSE06 relaxation, in the main cell, 50 runs: 6 to 33 s each on one H100.", "HSE06 relaxation, in the main cell, which ended unfinished: 36 s on one H100.", "r²SCAN relaxation, in the large cell: 58 s on 32 vCPUs (AMD EPYC).", "r²SCAN relaxation, in the large cell, 5 runs: 6 to 12 s each on one H100.", "PBE0 relaxation, in the main cell, 6 runs: 6 to 13 s each on one H100.", "PBE0 band edges, in the primitive cell (10 atoms): 13 s on 32 vCPUs (AMD EPYC)."]}